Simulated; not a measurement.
{"formula": "Mg2InGa8", "space_group": "P4/mmm", "property": "Bader charges", "method": {"name": "r²SCAN, with Bader's analysis of the density", "program": "our DFT code", "known_error": "In our tests on over 100 crystals, our DFT code's and VASP's mean charges of an element differed by 0.01 e in the median, and by about 0.3 e at most, in perchlorates, where our DFT code's match a calculation with all the electrons."}, "notes": ["Sites are numbered by element in the order of the structure's list, and are given only where an element's atoms differ by 0.05 e or more.", "A Bader charge is not an oxidation state: in a salt it's usually smaller, and in an alloy it also counts how the atoms share the space.", "Our own script averages the atoms' charges, and gives any maximum of the density on a bond between two like atoms of a non-metal or metalloid to those atoms.", "Electrons between the atoms, as in an electride, count as an atom's unless the density has a maximum there."], "structure": {"cell": {"a": 4.078, "c": 12.697}, "sites": [["Mg", "2g", 0, 0, 0.3369], ["In", "1a", 0, 0, 0], ["Ga", "2e", 0, 0.5, 0.5], ["Ga", "2h", 0.5, 0.5, 0.327], ["Ga", "4i", 0, 0.5, 0.1684]], "relaxed_in": "r²SCAN", "starting_structure": "a calculated one from the Alexandria database"}, "values": {"mean_charges_e": {"Mg": 1.58, "In": 0.25, "Ga": -0.43}, "charges_of_unlike_sites_e": {"Ga1": -0.52, "Ga2": -0.6, "Ga3": -0.29}, "mean_basin_volumes_Å3": {"Mg": 6.2, "In": 25.3, "Ga": 21.7}}, "ground_state": {"method": "r²SCAN", "program": "our DFT code", "energy_above_hull_meV_per_atom": 92, "magnetic_order": "none"}, "run_times": {"this_property": ["Our DFT code, r²SCAN single point with Bader charges (11 atoms, 432 k-points): 25 s on 4 vCPUs (AMD EPYC)."]}}